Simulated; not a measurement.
{"formula": "KLi3Mn4F12", "space_group": "Im-3", "property": "orbital make-up of the electronic states", "method": {"name": "r²SCAN+U (U = 1.7 eV on Mn), with Löwdin's projections of the states", "program": "our DFT code", "known_error": "In our tests on eleven compounds of Cr to Ni, VASP's U, which acts on other orbitals than our DFT code's, gave the d states 1 to 9 points more of the valence edge, in one made the lowest empty state another band's, and moved the d states' centre up by up to 0.4 eV and the anion's p down by up to 0.6 in the five where those were compared, while another choice of orbitals often changes a share by 10 to 60% of itself."}, "notes": ["Our DFT code projects the states on free atoms' orbitals, made orthogonal by Löwdin's method, and our own script averages over energy, so counts and shares are approximate.", "A shell's centre is the mean energy of the middle 80% of its filled states, over all its element's atoms, and its marks are the means around their 10% and 90% points. Its count includes its share of the bonds, so a formally empty shell has one too.", "What a shell has below the lowest energy that is counted, as in the 2s bands of N, O and F, is left out, so its count can be short.", "Energies are from the valence-band top, and states are counted down to −12 eV, or −17 for K 3p. A shell may have gaps between its marks, so its centre is a mean and needn't be a level. Weight in a distant band can pull a mark far out, and the centre too.", "The U lowers the filled states of the shell that it acts on and raises the empty ones, so these figures depend on its size.", "The shares of the highest filled and the lowest empty state are means over any states that are degenerate with them. Those within 0.3 eV can differ, since a flatter band nearby can outweigh that state.", "The remaining notes are on the crystal's structure and ground state.", "In our tests on five chlorides and bromides, the gap in r²SCAN with a U was up to 1.5 eV too narrow. We have tested no fluoride, whose gap may be several eV too narrow.", "r²SCAN+U can choose the wrong magnetic order, or give one to a crystal that really has none."], "caution": "Some of these results are doubtful; see the notes after them.", "values": {"filled_shells": {"K 3p": {"electrons_per_atom": 6.0, "centre_eV": -12.19, "lower_mark_eV": -12.2, "upper_mark_eV": -12.2}, "Mn 3d": {"electrons_per_atom": 5.1, "centre_eV": -1.56, "lower_mark_eV": -5.0, "upper_mark_eV": -0.1}, "F 2p": {"electrons_per_atom": 5.8, "centre_eV": -4.16, "lower_mark_eV": -5.4, "upper_mark_eV": -2.7}}, "shares_within_0.3_eV_of_the_valence_band_top_percent": {"Mn 3d": 72, "F 2p": 26, "the rest": 2}, "shares_within_0.3_eV_of_the_conduction_band_bottom_percent": {"F 2p": 3, "the rest": 97}, "shares_of_the_highest_filled_state_percent": {"Mn 3d": 71, "F 2p": 28, "the rest": 2}, "shares_of_the_lowest_empty_state_percent": {"F 2p": 1, "the rest": 99}}, "structure": {"cell": {"a": 7.838}, "sites": [["K", "2a", 0, 0, 0], ["Li", "6b", 0, 0.5, 0.5], ["Mn", "8c", 0.25, 0.25, 0.25], ["F", "24g", 0, 0.1715, 0.3165]], "relaxed_in": "r²SCAN+U (U = 1.7 eV on Mn)", "starting_structure": "a calculated one from the Alexandria database"}, "ground_state": {"method": "r²SCAN+U", "program": "our DFT code", "energy_above_hull_meV_per_atom": 39, "magnetic_order": "antiferromagnetic"}, "notes_on_the_results": {"notes": ["The highest energy at which K 3p holds most of the states is −12.17 eV, and the next band begins 6.35 eV above that.", "The rest of the states lies in shells that aren't named, such as most elements' outer s, or in no orbital, as between the atoms. At the conduction-band bottom it is so large that the named shells are a poor description. Most metals' empty p shells aren't projected on, so their neighbours' counts and shares take in part of that weight."]}, "run_times": {"this_property": ["Our DFT code, r²SCAN+U single point with density of states (40 atoms, 4×4×4 k-mesh, 7×7×7 k-mesh for the density of states, spin-polarised): 79 s on 16 vCPUs (Intel Xeon)."]}}